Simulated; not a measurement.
{"material": "amorphous Sb₁₅Se₅₁S₃₄", "nominal_atomic_percent": {"S": 34.0, "Sb": 15.0, "Se": 51.0}, "how_its_cells_were_made": "A learned potential (a NEP) cooled 6 melts of about 100 atoms (starting temperature 1200 K) at 0.7 K/ps, under 0.3 GPa, and another, PET-MAD, annealed them. VASP, in r²SCAN+rVV10 without spin, then relaxed each glass's atoms and volume at 0 K. The melts were cooled under a load, which was chosen to bring six trial glasses near their measured densities. So fast a quench leaves more disorder than a real glass has, and the composition may really crystallise or unmix.", "cell": "Number 3 of 6. One cell's values scatter about the glass's.", "atoms_in_the_cell": {"S": 33, "Sb": 14, "Se": 49}, "structure": {"method": "A learned potential's quench, last relaxed in r²SCAN+rVV10 by our DFT code.", "cubic_cell_side_angstrom": 13.949, "positions_angstrom": {"S": [[9.67, 12.9, 9.31], [7.28, 3.76, 9.62], [10.38, 3.88, 8.14], [3.13, 11.88, 13.13], [1.46, 13.19, 10.23], [12.53, 1.37, 8.04], [6.46, 11.0, 8.58], [6.15, 11.32, 1.65], [4.67, 8.44, 7.73], [10.84, 7.24, 1.76], [1.65, 3.48, 7.76], [8.4, 4.85, 3.77], [0.94, 12.08, 4.33], [9.19, 5.22, 7.28], [1.69, 10.2, 7.49], [11.47, 1.28, 12.96], [4.79, 6.73, 2.37], [0.77, 2.72, 13.48], [7.4, 2.76, 6.35], [8.16, 8.16, 6.41], [13.05, 12.71, 1.07], [3.81, 13.7, 8.17], [5.55, 13.14, 0.94], [4.62, 3.12, 0.33], [9.35, 4.56, 0.45], [11.86, 1.95, 11.05], [1.05, 6.78, 6.83], [10.45, 13.48, 12.81], [3.85, 4.22, 11.4], [7.55, 5.52, 8.71], [1.83, 4.39, 2.56], [2.75, 11.08, 3.86], [10.33, 0.91, 2.07]], "Sb": [[3.09, 5.54, 7.61], [12.06, 13.68, 9.79], [12.44, 13.81, 6.1], [9.73, 7.82, 4.39], [11.68, 9.58, 1.14], [2.49, 4.4, 0.09], [2.74, 6.37, 3.68], [3.84, 12.51, 10.72], [13.04, 6.02, 2.17], [9.64, 11.23, 6.49], [5.4, 7.73, 9.99], [6.39, 9.17, 5.06], [0.73, 7.87, 13.19], [8.56, 11.52, 2.45]], "Se": [[8.38, 2.95, 13.18], [4.24, 7.52, 0.29], [9.48, 10.46, 0.14], [8.4, 2.67, 4.42], [5.27, 2.22, 6.11], [0.95, 8.31, 2.42], [11.65, 13.16, 2.71], [12.02, 3.65, 2.66], [8.26, 0.17, 1.68], [1.05, 13.74, 1.59], [4.45, 5.17, 5.5], [7.75, 8.62, 2.83], [9.89, 13.63, 5.53], [11.67, 4.12, 4.96], [3.62, 2.3, 10.53], [8.12, 0.2, 10.13], [5.67, 0.06, 7.16], [1.87, 13.24, 5.97], [8.22, 13.74, 12.52], [10.6, 9.66, 9.62], [0.79, 11.12, 10.53], [1.54, 7.47, 10.69], [11.13, 9.96, 4.65], [4.25, 0.24, 2.48], [12.41, 11.71, 7.55], [4.91, 0.78, 11.83], [12.43, 9.08, 12.64], [0.93, 3.01, 5.75], [7.62, 5.1, 1.74], [1.68, 8.73, 5.94], [9.09, 3.43, 11.0], [3.45, 8.72, 11.36], [2.49, 10.13, 1.95], [7.21, 11.62, 5.23], [13.38, 5.53, 13.59], [7.09, 6.73, 12.61], [4.19, 10.65, 7.79], [6.42, 10.14, 10.58], [12.55, 8.47, 8.87], [1.12, 10.98, 12.91], [12.38, 6.54, 10.23], [6.21, 8.69, 13.76], [5.09, 2.42, 2.37], [1.7, 0.73, 13.5], [12.03, 6.32, 5.35], [2.43, 1.38, 4.96], [9.1, 7.91, 9.69], [9.27, 7.11, 11.97], [12.45, 4.74, 8.78]]}}, "density": {"method": "The volume that VASP's r²SCAN+rVV10 gave after the learned potential's quench.", "known_error": "It was about 4% under the measured density in 32 chalcogenide glasses and films.", "g_per_cm3": 4.06}, "thermal_conductivity": {"method": "Calculated by the harmonic theory of Allen and Feldman, in r²SCAN+rVV10 without spin, by our plane-wave PAW DFT code. That relaxed the cell's atoms again at its volume, to 0.003 eV/Å, and found its force constants by perturbation theory, at 300 eV and Γ. They were interpolated to 4×4×4 wavevectors. The long-ranged forces of the Born charges are left out in this cell, where the filled and empty levels at that k-point, which may be a defect's, lie within 0.5 eV, and the levels there are smeared by 0.05 eV. A mode's diffusivity sums its couplings to the others by the heat flux, and we gave that sum's delta function a Gaussian's standard deviation of 0.42 meV, which is four spacings of the lower half of the modes. The modes have Bose–Einstein statistics, and the structure is frozen at every temperature. Anharmonicity, the long free paths of sound waves, any electrons' heat and a film's interfaces are left out.", "known_error": "It usually reads low, and it failed its check on changes. For about 35 chalcogenide glasses and films at room temperature, it gave a median of about 0.75 of the measured value, and 0.6 to 1.15 for eight in ten. Most bulk selenides read about 0.7, as did Ge₂Sb₂Te₅, the best-measured film, while one laboratory's films and two Te-rich glasses mostly read high. It followed the changes among bulk Ge–Ga–Se glasses, but among like tellurides it did worse than assuming none. Other temperatures are unchecked, and many such glasses soften or crystallise below 600 K.", "at_300_k_w_per_m_k": 0.155, "along_x_y_and_z_at_300_k_w_per_m_k": [0.141, 0.164, 0.16], "by_temperature_w_per_m_k": {"100 K": 0.143, "150 K": 0.15, "200 K": 0.153, "250 K": 0.154, "300 K": 0.155, "400 K": 0.156, "500 K": 0.157, "600 K": 0.157}}, "run_times": ["r²SCAN+rVV10 relaxation, perturbation theory and Allen–Feldman sums in our DFT code (96 atoms): 678 s on 16 vCPUs (AMD EPYC)."]}